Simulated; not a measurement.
{"formula": "La2MgMoO6", "space_group": "P-1", "property": "phonon spectrum", "method": {"name": "harmonic phonons by finite displacements in r²SCAN+U", "program": "Our DFT code for the forces and phonopy 4.13 for the interpolation, with our own scripts for the force constants and sums", "known_error": "In our tests of r²SCAN, 11 of 136 crystals with a measured structure had an imaginary mode, and in 7 crystals whose lowest mode was at 20i to 73i cm⁻¹, VASP's lay within 9 cm⁻¹ of it."}, "notes": ["The force constants are from frozen waves at 8 distinct wavevectors, on a superlattice that is at least 11 Å across.", "The LO–TO splitting is from Born charges and ε∞ found by perturbation theory in our DFT code with PBEsol+U, on the crystal as relaxed in PBEsol+U, with a U of 4.38 eV on Mo, so the longitudinal modes and the highest frequency are less sure than the rest.", "The zone's boundary is listed only where a wave doubles the cell.", "The dispersion's lines are in the reciprocal axes of the conventional cell, and run from Γ up to the wave that doubles the primitive cell. A point with * is interpolated, which is least sure for the lowest branches, and can make a real mode imaginary. At ζ = 0 the longitudinal modes have their shift for that direction.", "A negative frequency is an imaginary one.", "Wavevectors q are in the reciprocal axes of the conventional cell.", "The remaining notes are on the crystal's structure and ground state.", "The gap in r²SCAN+U may be too narrow, but a U on Mo or W can also open a gap in a crystal that is really a metal.", "r²SCAN+U can choose the wrong magnetic order, or give one to a crystal that really has none."], "caution": "Some of these results are doubtful; see the notes after them.", "structure": {"cell": {"a": 5.607, "b": 5.604, "c": 5.598, "alpha": 90.17, "beta": 118.8, "gamma": 119.79}, "sites": [["La", "2i", 0.4898, 0.7377, 0.2357], ["Mg", "1a", 0, 0, 0], ["Mo", "1g", 0, 0.5, 0.5], ["O", "2i", 0.0138, 0.6993, 0.8088], ["O", "2i", 0.0888, 0.8392, 0.3488], ["O", "2i", 0.4966, 0.3063, 0.1987]], "relaxed_in": "r²SCAN+U (U = 2.7 eV on Mo)", "starting_structure": "a calculated one from the Alexandria database"}, "values": {"has_imaginary_modes": true, "most_imaginary_frequency_cm-1": -72, "most_imaginary_at": "q = (0, 1/2, 1/2)", "highest_frequency_cm-1": 721, "optical_frequencies_at_gamma_cm-1": [98, 103, 113, 131, 158, 160, 173, 182, 232, 262, 293, 313, 314, 336, 354, 358, 361, 378, 386, 400, 428, 526, 538, 538, 546, 588, 717], "frequencies_at_zone_boundary_cm-1": {"q = (0, 1/2, 1/2)": [-72, 68, 95, 103, 130, 131, 155, 161, 179, 197, 205, 240, 289, 292, 314, 321, 327, 340, 358, 364, 404, 417, 453, 467, 535, 546, 561, 597, 636, 706], "q = (0, 1/2, 0)": [49, 87, 102, 105, 107, 110, 138, 173, 183, 202, 216, 218, 262, 264, 295, 328, 330, 344, 349, 365, 366, 378, 467, 501, 515, 525, 570, 581, 676, 717], "q = (0, 0, 1/2)": [53, 82, 98, 105, 112, 121, 145, 149, 188, 202, 208, 227, 265, 292, 298, 301, 323, 331, 370, 379, 384, 384, 472, 491, 507, 511, 570, 576, 681, 717], "q = (1/2, 1/2, 0)": [62, 75, 91, 95, 129, 132, 158, 160, 184, 208, 230, 260, 283, 296, 302, 313, 325, 337, 353, 362, 388, 418, 441, 472, 492, 521, 563, 590, 672, 707], "q = (1/2, 0, 1/2)": [62, 80, 85, 96, 111, 140, 166, 175, 190, 211, 236, 270, 292, 297, 302, 312, 320, 342, 346, 371, 388, 398, 434, 472, 494, 519, 559, 589, 676, 711], "q = (1/2, 1/2, 1/2)": [77, 86, 93, 97, 97, 147, 158, 177, 183, 198, 252, 256, 285, 289, 298, 300, 313, 336, 356, 359, 389, 406, 437, 488, 539, 540, 554, 604, 655, 695], "q = (1/2, 0, 0)": [85, 87, 88, 95, 102, 152, 155, 168, 170, 211, 248, 259, 267, 277, 279, 300, 313, 323, 323, 348, 379, 406, 476, 483, 535, 546, 568, 589, 630, 705]}, "dispersion_cm-1": {"(ζ, 0, 0)": {"ζ = 0": [0, 0, 0, 98, 103, 131, 136, 158, 160, 173, 211, 241, 262, 297, 313, 314, 336, 354, 358, 375, 386, 400, 428, 461, 526, 538, 538, 582, 653, 717], "ζ = 1/4*": [55, 63, 90, 111, 115, 127, 140, 160, 171, 181, 220, 251, 268, 284, 290, 304, 321, 342, 350, 364, 374, 397, 462, 469, 531, 539, 552, 583, 649, 714], "ζ = 1/2": [85, 87, 88, 95, 102, 152, 155, 168, 170, 211, 248, 259, 267, 277, 279, 300, 313, 323, 323, 348, 379, 406, 476, 483, 535, 546, 568, 589, 630, 705]}, "(0, ζ, 0)": {"ζ = 0": [0, 0, 0, 98, 103, 113, 131, 158, 166, 173, 210, 233, 267, 294, 314, 332, 338, 354, 358, 375, 383, 399, 428, 477, 526, 538, 545, 571, 668, 717], "ζ = 1/4*": [39, 59, 93, 102, 118, 120, 129, 152, 166, 177, 198, 231, 282, 290, 299, 318, 332, 342, 356, 367, 379, 389, 455, 495, 515, 524, 562, 579, 671, 719], "ζ = 1/2": [49, 87, 102, 105, 107, 110, 138, 173, 183, 202, 216, 218, 262, 264, 295, 328, 330, 344, 349, 365, 366, 378, 467, 501, 515, 525, 570, 581, 676, 717]}, "(0, 0, ζ)": {"ζ = 0": [0, 0, 0, 98, 103, 114, 131, 158, 164, 173, 205, 236, 265, 307, 313, 314, 336, 354, 358, 378, 386, 400, 428, 492, 526, 538, 543, 551, 673, 717], "ζ = 1/4*": [38, 63, 92, 97, 115, 122, 133, 159, 164, 177, 197, 231, 280, 289, 301, 310, 328, 345, 367, 376, 385, 390, 454, 498, 509, 519, 560, 567, 674, 720], "ζ = 1/2": [53, 82, 98, 105, 112, 121, 145, 149, 188, 202, 208, 227, 265, 292, 298, 301, 323, 331, 370, 379, 384, 384, 472, 491, 507, 511, 570, 576, 681, 717]}}, "density_of_states": {"bin_width_cm-1": 40, "percent_of_modes": [1, 5, 11, 6, 9, 6, 5, 11, 9, 9, 2, 5, 4, 6, 5, 0, 3, 3, 0], "percent_imaginary": 0.4}, "mean_frequency_cm-1": null, "zero_point_energy_meV_per_atom": null, "vibrational_entropy_J_per_K_mol_atoms": null, "isochoric_heat_capacity_J_per_K_mol_atoms": null}, "ground_state": {"method": "r²SCAN+U", "program": "our DFT code", "energy_above_hull_meV_per_atom": 0, "magnetic_order": "antiferromagnetic"}, "notes_on_the_results": {"notes": ["There are imaginary modes at 1 of the 8 wavevectors that were calculated. The lowest calculated mode is 72i cm⁻¹ at q = (0, 1/2, 1/2). It has 54% of its kinetic energy on La and 46% on O. O moves furthest. So the crystal would distort at 0 K, unless zero-point motion prevents it. Heat can make such a structure stable, which harmonic phonons can't show.", "The optical frequencies at Γ are without the shift of the longitudinal modes, which takes none above the highest.", "The sums over the modes don't count as values, since they need every mode to be real. With every imaginary mode, which is 0.4% of all, taken as a real one of the same size, the sums over the zone give a mean frequency of 319 cm⁻¹, a zero-point energy of 59.3 meV per atom, and at 298 K an entropy of 21.9 and a heat capacity of 20.0 J/(K·mol of atoms). The lowest gap in the spectrum runs from 604 to 630 cm⁻¹.", "The forces are those of its calculated antiferromagnetic order at 0 K.", "The remaining notes are on the crystal's structure and ground state.", "Learned potentials relaxed some other structures of this formula and put them higher, and DFT didn't calculate them, so one may still be lower."]}, "run_times": {"this_property": ["Our DFT code, r²SCAN+U single point, 151 runs (spin-polarised): from 25 s (20 atoms, 108 k-points) to 88 s (40 atoms, 54 k-points) on 16 vCPUs (AMD EPYC), summing to 2.4 h.", "Our DFT code, PBEsol+U single point, 4 runs (20 atoms, spin-polarised): from 10 s (24 k-points, light settings) to 16 s (36 k-points) on 4 vCPUs (AMD EPYC), summing to 53 s.", "Our DFT code, PBEsol+U single point (20 atoms, 150 k-points, spin-polarised): 15 s on 16 vCPUs (AMD EPYC).", "Our DFT code, PBEsol+U search for the lowest filling of the orbitals, 2 runs (20 atoms, 12 k-points, spin-polarised, light settings): 9 to 54 s each on 4 vCPUs (AMD EPYC).", "Our DFT code, PBEsol+U relaxation (20 atoms, 36 k-points, spin-polarised, 9 steps): 22 s on 16 vCPUs (AMD EPYC).", "Our DFT code, PBEsol+U single point with band energies, 2 runs (20 atoms, 150 k-points, spin-polarised): 19 s (bands at 66 k-points) and 33 s (bands at 142 k-points) on 16 vCPUs (AMD EPYC).", "Our DFT code, PBEsol+U DFPT permittivity and Born charges with their ground state (20 atoms, 64 k-points, further k-points of its own for the field's response, spin-polarised): 57 s on 16 vCPUs (AMD EPYC).", "phonopy, phonon spectrum and thermal properties from given force constants (10 atoms): 5 s on 4 vCPUs (AMD EPYC).", "phonopy, phonon density of states from given force constants (10 atoms): 3 s on 4 vCPUs (AMD EPYC).", "phonopy, phonon dispersion from given force constants (10 atoms): 2 s on 4 vCPUs (AMD EPYC).", "Together these used 40 vCPU-hours."]}}